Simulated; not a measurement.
{"formula": "BiCdO2Cl", "space_group": "P2_1/m", "property": "an insulator's band gap by Slater's half-occupation idea, a semilocal stand-in for GW", "method": {"name": "the DFT-1/2 method, starting from the crystal as relaxed in r²SCAN+rVV10", "program": "VASP 6.6.1; Quantum ESPRESSO 7.5 for the free atoms' tabulated potentials", "run_in": "PBEsol-1/2", "in_general": "Ferreira, Marques and Teles's method (2008) adds to PBEsol the change in an atom's potential on losing half an electron, cut off to give the widest gap. It is self-consistent, without spin–orbit coupling. Against Tran and Blaha's measured gaps (2017), ours average 0.3 eV too wide for 32 semiconductors (at worst 1.0), and too narrow for five wide-gap oxides (0.5), seven wide-gap halides (1.0), and copper(I) oxide and halides (0.9). Quantum ESPRESSO's atomic code gives that change in the potential, and VASP the levels. Our own scripts trim the change, add it to the PAW data, choose the shells and radii, and find the band edges.", "caveats": ["Its base functional and its rule for d shells were kept here partly because the alternatives overshot measured gaps further, and this crystal may have been among those compared."]}, "values": {"band_gap_in_PBEsol-1/2_in_eV": 4.35, "excess_of_the_least_direct_gap_over_the_band_gap_in_PBEsol-1/2_in_eV": 0.06}, "structure": {"cell": {"a": 6.035, "b": 4.132, "c": 7.586, "beta": 101.66}, "sites": [["Bi", "2e", 0.193, 0.25, 0.406], ["Cd", "2e", 0.1616, 0.25, 0.9083], ["O", "2e", 0.956, 0.25, 0.5921], ["O", "2e", 0.9876, 0.25, 0.1467], ["Cl", "2e", 0.5448, 0.25, 0.8171]], "relaxed_in": "r²SCAN+rVV10", "starting_structure": "a measured one from the Crystallography Open Database"}, "notes_on_the_results": {"notes": ["Band gap in PBEsol-1/2, by VASP, on the structure that r²SCAN+rVV10 gave: 4.35 eV, indirect, from a point near k = (0.18, 0, 0.21) to the zone-boundary point k = (0, 0, 0.5). At their nearest, the two edges' k-points lie 0.28 Å⁻¹ apart. The least direct gap is 4.40 eV, at the zone-boundary point k = (0, 0, 0.5). Here k is in the reciprocal axes of the conventional cell.", "In plain PBEsol, the valence top's projection on the atoms' orbitals is 59% O p, 14% Bi s, 13% Bi p and 10% Cl p. Cl 3p came to hold a quarter of it once another shell had been corrected. Half an electron was taken from each of O 2p and Cl 3p.", "The radii were scanned on a coarser k-mesh, where plain PBEsol gives a gap of 2.96 eV. With O 2p's potential cut off at 1.28, 1.50 and 1.76 Å, the gap is 4.24, 4.35 and 4.20 eV, against 3.09 without it, so 1.49 Å was taken, at the peak of a curve through those. With Cl 3p's potential cut off at 1.36, 1.59 and 1.87 Å, the gap is 4.27, 4.35 and 4.26 eV, against 3.59 without it, so 1.59 Å was taken.", "With the correction, Bi 6s holds 22% of the top on that mesh, short of the quarter from which a shell is corrected. Correcting it too would give 4.59 eV there, in place of 4.35. With the correction, Bi 6p holds 10% of the top on that mesh, short of the quarter from which a shell is corrected. Correcting it too, with a quarter of an electron from each bonded shell, would give 3.95 eV there, in place of 4.35. That threshold is only a convention, and a like crystal may fall on its other side.", "With the correction, the projection is 56% O p and 23% Bi s at the valence top, and 42% Cd s, 18% O p and 18% Bi p at the conduction bottom.", "Band gap in r²SCAN+rVV10 itself, by our DFT code in the ground state: 3.47 eV, indirect, from a point near k = (0.19, 0, 0.23) to the zone-boundary point k = (0, 0, 0.5)."]}, "run_times": {"this_calculation": ["VASP, PBEsol-1/2 ground state and band-edge search, with the coarser runs that choose the correction (10 atoms, 48 k-points): 6.3 min on 16 vCPUs (AMD EPYC)."]}}